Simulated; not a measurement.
{"formula": "Y2Au3Al4Sn", "space_group": "P-4m2", "property": "relaxed structure and formation energy", "method": {"name": "r²SCAN", "program": "our DFT code", "known_error": "On alloys and other crystals with few anions or none in our tests, it missed measured formation enthalpies by 0.05 eV per atom and volumes by 1.5% on average. Its competing phases and elements may have used any of our builds. Put on one zero, their energies agreed within 0.13 meV per atom in nine of ten, but about one magnetic run in fifty ended in another state."}, "notes": ["The values with spin–orbit coupling rest on a further run, with no atom moved. All the others leave it out. In our tests on six compounds, our DFT code and VASP differed by 0.01 eV per atom on average in the coupling's effect on the formation energy.", "The hull is built from a list of measured and predicted phases of these elements, in the same method. Most of those were relaxed by a learned potential and then loosely by DFT, which in a few left the potential's cell as it was.", "In our tests the cohesive energies of 22 transition metals missed by 0.4 eV per atom on average, and a compound carries its elements' errors in proportion.", "The states at the Fermi level are averaged over about 0.1 eV.", "A label such as Au1 counts that element's sites, in the structure's order.", "The formation energy is relative to hcp Y (ferromagnetic in r²SCAN, unlike the real metal; the moments lower that metal by about 40 meV per Y atom), fcc Au, fcc Al and grey Sn.", "Our list of phases has no other structure of this formula, so none was compared.", "r²SCAN puts grey tin, the reference for Sn, about 0.1 eV per atom too far below white tin, the metal (against the real difference in Mehl et al., arXiv:2010.07168). So a metal's formation energy can be about 0.1 eV too high for each Sn atom, as our fit to measured intermetallics also finds, with a wide scatter. That changes its energy above the hull only where elemental Sn is a competing phase."], "values": {"formation_energy_eV_per_atom": -0.676, "energy_above_hull_meV_per_atom": 66, "cohesive_energy_eV_per_atom": 4.29, "band_gap_eV": 0.0, "states_at_fermi_level_per_eV_per_atom": 0.3, "unenhanced_sommerfeld_coefficient_mJ_per_K2_per_mol_of_atoms": 0.7, "density_g_per_cm3": 8.22, "volume_Å3_per_atom": 20.1, "magnetic_order": "none", "formation_energy_with_spin_orbit_eV_per_atom": -0.705, "band_gap_with_spin_orbit_eV": 0.0, "states_at_fermi_level_with_spin_orbit_per_eV_per_atom": 0.3, "dimensions_of_bonding": 3, "is_polar": false, "nearest_neighbours_Å": {"Au–Al": 2.41, "Al–Sn": 2.7, "Y–Al": 3.25}, "neighbours": {"Y": "8 Al (4 at 3.25 and 4 at 3.41 Å), 6 Au (4 at 3.27 and 2 at 3.54 Å) and 2 Sn at 3.54 Å", "Au1": "4 Al at 2.70 Å, 4 Sn at 3.03 Å and 4 Y at 3.54 Å [distorted cuboctahedron]", "Au2": "5 Al (1 at 2.41 and 4 at 2.57 Å) and 4 Y at 3.27 Å", "Al1 and Al2": "4 Au at 2.57 Å, 4 Al at 3.03 Å and 4 Y at 3.41 Å [distorted cuboctahedron]", "Al3": "3 Au (1 at 2.41 and 2 at 2.70 Å), 2 Sn at 2.70 Å and 4 Y at 3.25 Å", "Sn": "4 Al at 2.70 Å, 4 Au at 3.03 Å and 4 Y at 3.54 Å [distorted cuboctahedron]"}, "lowest_mixture_of_other_formulas": [{"formula": "Y3Au4Al7", "space_group": "C2/m", "share_of_atoms": 0.35, "formation_energy_eV_per_atom": -0.75, "structure_is_from": "Alexandria"}, {"formula": "YAuSn", "space_group": "F-43m", "share_of_atoms": 0.3, "formation_energy_eV_per_atom": -0.963, "structure_is_by_analogy": true}, {"formula": "YAu3Al7", "space_group": "R-3c", "share_of_atoms": 0.275, "formation_energy_eV_per_atom": -0.564, "structure_is_by_analogy": true}, {"formula": "AuAl2", "space_group": "Fm-3m", "share_of_atoms": 0.075, "formation_energy_eV_per_atom": -0.483, "structure_is_from": "the Materials Project"}], "energy_above_that_mixture_meV_per_atom": 66}, "structure": {"cell": {"a": 4.283, "c": 10.959}, "sites": [["Y", "2g", 0, 0.5, 0.2573], ["Au", "1a", 0, 0, 0], ["Au", "2g", 0, 0.5, 0.6299], ["Al", "1c", 0.5, 0.5, 0.5], ["Al", "1d", 0, 0, 0.5], ["Al", "2g", 0, 0.5, 0.8502], ["Sn", "1b", 0.5, 0.5, 0]], "relaxed_in": "r²SCAN", "before_relaxation": {"source": "a guess, made by putting other elements into a known structure and scaling its cell", "space_group": "P-4m2", "cell": {"a": 4.459, "c": 10.278}, "sites": [["Y", "2g", 0, 0.5, 0.246], ["Au", "1a", 0, 0, 0], ["Au", "2g", 0, 0.5, 0.6277], ["Al", "1c", 0.5, 0.5, 0.5], ["Al", "1d", 0, 0, 0.5], ["Al", "2g", 0, 0.5, 0.8702], ["Sn", "1b", 0.5, 0.5, 0]]}}, "notes_on_the_results": {"notes": ["DFT reaches this structure both by itself and after a learned potential has taken the relaxation's first steps. No distortion of lower symmetry was looked for, except any that an order of spins or orbitals brings, so the crystal may be unstable against one.", "The YAuSn in the mixture lies 51 meV per atom below a measured form, which is in space group P6_3mc (COD 1510305).", "No lower state came from starting with parallel spins."]}, "run_times": {"relaxation_and_ground_state": ["The learned potential PET-MAD, first guess at the structure, which DFT may not use (10 atoms): 10 s on 4 vCPUs (AMD EPYC).", "Our DFT code, r²SCAN single point, 6 runs (10 atoms): from 9 s (192 k-points, light settings) to 18 s (432 k-points) on 4 vCPUs (AMD EPYC), summing to 83 s.", "Our DFT code, r²SCAN relaxation (10 atoms, 196 k-points, 5 steps): 11 s on 16 vCPUs (AMD EPYC).", "Our DFT code, r²SCAN relaxation (10 atoms, 72 k-points, 5 steps): 14 s on 4 vCPUs (AMD EPYC).", "Our DFT code, r²SCAN single point with band energies (10 atoms, 256 k-points, bands at 121 k-points): 8 s on 16 vCPUs (AMD EPYC).", "Our DFT code, r²SCAN single point with density of states (10 atoms, 147 k-points, 1,176-point k-mesh for the density of states): 10 s on 16 vCPUs (AMD EPYC).", "Our DFT code, r²SCAN+SOC single point with density of states (10 atoms, 147 k-points, 1,176-point k-mesh for the density of states): 38 s on 16 vCPUs (AMD EPYC).", "Together these used 25 vCPU-minutes."]}}